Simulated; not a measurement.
{"film": "amorphous HfSiO₄", "guest": "Ge", "method": "Plane-wave PAW DFT in our DFT code, at Γ, in fixed periodic cells with one added atom of the guest. Many starts were proposed by a learned potential, and r²SCAN found every structure here, with a cutoff of 330 eV, coarse grids and a held total spin. Energies are single points at those structures, with a free spin and the program's search for lower electronic states, in r²SCAN, r²SCAN+rVV10 and PBEsol at 570 eV, and in HSE06 and DD-PBE0 at 510 eV. (The cutoffs are smooth, and the program's warnings quote their upper ends, 10% higher.) Another method may prefer another site, spin or path than r²SCAN's. DD-PBE0 is PBE0 with 1/ε∞ of exact exchange, here 0.33. A full shell with a wide gap was tested for a magnetic state only in r²SCAN. There is no spin–orbit coupling, and no thermal or zero-point term. A cell's highest filled and lowest empty Kohn–Sham levels are given where they lie at the guest, shifted for its images, which can put them outside the gap.", "cells": "The film is modelled by 6 periodic cells, with no surface, which were chosen from 8 for a low energy, a wide gap and few dangling bonds. First the learned potential PET-MAD-S 1.6 quenched them from the melt at a median rate of about 70 K/ps, with springs to keep hot anions from pairing. r²SCAN, in an earlier build of our DFT code, then aged each by keeping whichever of over 100 local disturbances lowered it, and r²SCAN+rVV10 relaxed it to zero stress. This record uses 3 of them.", "check_against_measurements": "We found no measured energy of solution or charge level to check these against. Ten ions' bonds in silica, two silicate glasses and As₂Se₃ were a mean of 3.7% from those in X-ray absorption, and mostly too long, which missed our mark of 3%. The measured ions have compensating charges nearby, which these lack, and six are in a glass of another composition.", "known_errors": "Cells scatter by a median 0.14 eV, and in 10 trials another seed's first search moved the stablest energy by a mean of 0.15 eV (each about 6% of a typical one), and at worst by 0.65 eV. In cells four times as large, 9 energies at charge +1 moved by a mean of 0.02 eV (about 1%), 16 at +2 by 0.10 eV (2%), and 10 at higher charges by 0.25 eV (5%), and at worst by 0.53 eV. About a tenth of charged sites have a potential that is centred away from the guest, and can be further off. VASP's r²SCAN, at the same structures, differed from 21 energies of solution by a mean of 0.04 eV (1.5%). A search twice as hard found a site over 0.1 eV lower for 16 of 81 charges, and ended that much higher for 3. Real films have rarer and deeper sites, and other defects, than a few small cells do, and their density may differ.", "film_alone": {"atoms_in_a_cell": {"Hf": 18, "O": 72, "Si": 18}, "density_g_per_cm3": 5.52, "r²SCAN_permittivity_at_Γ_as_a_median_of_three_cells": {"static": 8.7, "optical": 3.03}, "gap_at_Γ_eV": {"r²SCAN": 4.81, "r²SCAN+rVV10": 4.77, "PBEsol": 4.25, "HSE06": 5.96, "DD-PBE0": 7.52}}, "definitions": "An energy of solution is that of moving one atom from its own crystal (diamond-type Ge, relaxed in each semilocal method on a dense mesh), or from the vacuum, to the lowest site found in a cell. Any electrons go to or from the middle of that method's gap. A real contact sets another Fermi level, and each eV higher adds the charge × 1 eV, so a negative energy needn't mean that the metal dissolves. A charge is the whole cell's, and needn't be the guest's oxidation state. Its images are corrected by Kumagai and Oba's scheme. Charges from 0 to +4 were tried. A learned potential relaxed over 100 starts in a cell, in its voids and its bonds, and at each charge r²SCAN relaxed the lowest few and some others. In cell 1 r²SCAN also started from low sites found there for Hf, Ir and Ti. In cell 2 r²SCAN also started from low sites found there for Al, Pt and Au. In cell 3 r²SCAN also started from low sites found there for Fe, Cr and Mg. The guest replaces no atom, so a slow reaction with the film could end lower. A charge has values only if r²SCAN leaves no loose electron, hole or spin in the film in at least half of the cells, though the film's own bonds may take up or give a pair of electrons. A level under 0 or over the gap lies in a band. Two of the film's atoms count as bonded up to 0.33 Å over their covalent radii's sum, unless both are Si, Ge, B or P and they share two or more N, O or C neighbours. A bond is listed as broken or made only if their distance also changes by over 0.5 Å, and a metal's contacts with metals, Si or Ge aren't listed.", "stablest_charge_at_mid-gap": {"r²SCAN": "+2", "r²SCAN+rVV10": "+2", "PBEsol": "+2", "HSE06": "+2", "DD-PBE0": "+2"}, "its_mean_energy_of_solution_eV": {"from_its_crystal": {"r²SCAN": 0.63, "r²SCAN+rVV10": 0.43, "PBEsol": 0.43}, "from_the_free_atom": {"r²SCAN": -3.24, "r²SCAN+rVV10": -3.63, "PBEsol": -3.72, "HSE06": -3.48, "DD-PBE0": -3.7}}, "references'_moments_μB": {"the_free_atom": 2.0}, "mean_charge_levels_over_the_valence_edge_eV": {"r²SCAN": {"+4/+2": 1.16, "+2/0": 3.17}, "r²SCAN+rVV10": {"+4/+2": 1.16, "+2/0": 3.16}, "PBEsol": {"+4/+2": 0.88, "+2/0": 2.9}, "HSE06": {"+4/+2": 2.02, "+2/0": 3.99}, "DD-PBE0": {"+4/+2": 2.94, "+2/0": 4.9}}, "methods_agree_on": {"the_stablest_charge": true, "the_sign_from_its_crystal": true, "the_sign_from_the_free_atom": true}, "by_charge": {"0": {"mean_from_its_crystal_eV": {"r²SCAN": 2.16, "r²SCAN+rVV10": 1.98, "PBEsol": 1.98}, "mean_from_the_free_atom_eV": {"r²SCAN": -1.71, "r²SCAN+rVV10": -2.08, "PBEsol": -2.17, "HSE06": -1.46, "DD-PBE0": -1.42}, "r²SCAN_lowest_sites": {"cell 1": {"from_its_crystal_eV": 1.93, "film's_bonds_changed": {"broken": {"Hf–O": 1, "Si–O": 1}, "made": {"Si–O": 1}}, "neighbours_Å": "O 2.06, O 2.19, Si 2.46", "guest's_Bader_charge_e": 0.81, "cell's_moment_μB": 0, "highest_filled_level": {"over_the_film's_valence_edge_eV": 1.84, "share_on_the_guest": 0.45}, "atoms_within_3.6_Å_of_the_guest_xyz": "O -1.61 -0.54 1.17; O 0.83 -0.14 2.03; Si -0.70 2.30 0.55; O -2.40 -1.68 -0.97; O 2.89 0.87 0.82; O 0.62 2.72 1.41; O 0.37 0.17 -3.16; O 2.57 -1.91 0.37; Hf -0.57 -1.40 2.89; Si -2.53 -1.98 0.67; Si 2.37 0.40 2.28; O 2.42 -1.00 -2.22; O -2.04 2.42 1.49; O -0.81 3.41 -0.65"}, "cell 2": {"from_its_crystal_eV": 2.25, "film's_bonds_changed": {"broken": {"Hf–O": 4}, "made": {"Hf–O": 2}}, "neighbours_Å": "O 2.09, O 2.21, Hf 3.00", "guest's_Bader_charge_e": 0.44, "cell's_moment_μB": 0, "highest_filled_level": {"over_the_film's_valence_edge_eV": 2.62, "share_on_the_guest": 0.45}, "atoms_within_3.6_Å_of_the_guest_xyz": "O -0.07 -1.55 1.39; O 1.41 -1.49 -0.84; O -1.71 1.53 -1.39; Hf -0.06 -2.88 -0.12; O -1.31 1.52 2.10; Hf -2.32 -0.47 -1.83; O 2.71 1.70 0.78; O 1.84 0.13 2.75; O 1.19 3.11 -0.69; Si 1.45 -1.99 -2.37"}, "cell 3": {"from_its_crystal_eV": 2.31, "film's_bonds_changed": {"broken": {"Hf–O": 2}}, "neighbours_Å": "O 1.99, O 2.24, Hf 2.87, Hf 3.00", "guest's_Bader_charge_e": 0.34, "cell's_moment_μB": 0, "highest_filled_level": {"over_the_film's_valence_edge_eV": 2.43, "share_on_the_guest": 0.47}, "lowest_empty_level": {"over_the_film's_valence_edge_eV": 4.58, "share_on_the_guest": 0.34}, "atoms_within_3.6_Å_of_the_guest_xyz": "O 0.10 0.76 1.84; O -1.40 1.74 -0.22; Hf -1.96 -2.05 -0.42; Hf 1.51 0.98 -2.40; O -2.55 -0.64 -1.61; O 0.62 2.62 -1.65; O -2.69 0.35 1.64; O -1.33 -1.89 2.20; O 2.87 1.27 0.85; Si -2.77 1.67 0.71; Si -0.79 3.04 -1.08; O 1.21 -2.59 1.72; O -0.83 -2.50 -2.11; O 2.58 -0.69 -2.12; Hf 1.69 1.96 2.24; O -0.25 0.66 -3.45"}}}, "+1": {"mean_from_its_crystal_eV": {"r²SCAN": 1.62, "r²SCAN+rVV10": 1.43, "PBEsol": 1.58}, "mean_from_the_free_atom_eV": {"r²SCAN": -2.26, "r²SCAN+rVV10": -2.63, "PBEsol": -2.57, "HSE06": -2.2, "DD-PBE0": -2.3}, "r²SCAN_lowest_sites": {"cell 1": {"from_its_crystal_eV": 1.81, "charge_correction_in_that_eV": 0.2, "film's_bonds_changed": "none", "neighbours_Å": "O 2.14, O 2.17", "guest's_Bader_charge_e": 0.81, "cell's_moment_μB": 1.0, "guest's_Hirshfeld_moment_μB": 0.72, "highest_filled_level": {"over_the_film's_valence_edge_eV": 3.1, "share_on_the_guest": 0.7}, "atoms_within_3.6_Å_of_the_guest_xyz": "O -1.32 0.19 -1.68; O -0.93 1.75 0.88; O 0.32 -1.78 -1.81; Si -0.88 -1.09 -2.63; O 0.66 0.83 2.85; Si -0.72 1.61 2.50; O 3.25 0.44 0.12; O 0.09 2.52 -2.36"}, "cell 2": {"from_its_crystal_eV": 1.64, "charge_correction_in_that_eV": 0.2, "film's_bonds_changed": {"broken": {"Hf–O": 1}}, "neighbours_Å": "O 2.00, O 2.03, Hf 3.18", "guest's_Bader_charge_e": 0.81, "cell's_moment_μB": 1.0, "guest's_Hirshfeld_moment_μB": 0.55, "highest_filled_level": {"over_the_film's_valence_edge_eV": 2.56, "share_on_the_guest": 0.54}, "lowest_empty_level": {"over_the_film's_valence_edge_eV": 4.09, "share_on_the_guest": 0.42}, "atoms_within_3.6_Å_of_the_guest_xyz": "O -1.57 -1.24 -0.02; O -0.97 0.97 -1.50; O 1.98 -2.00 0.40; Hf -2.85 0.27 -0.85; Hf -1.74 1.34 2.30; O 2.40 0.33 -2.21; O -1.83 -0.72 2.67; Si -1.02 0.66 -3.10; O -3.03 1.20 0.79; O 0.06 0.77 3.42; Hf -2.05 -2.46 1.55; O -0.61 2.92 1.95; O 3.57 0.06 0.21"}, "cell 3": {"from_its_crystal_eV": 1.41, "charge_correction_in_that_eV": 0.18, "film's_bonds_changed": {"broken": {"Hf–O": 1}}, "neighbours_Å": "O 1.96, O 2.08, Hf 3.08", "guest's_Bader_charge_e": 0.86, "cell's_moment_μB": 1.0, "guest's_Hirshfeld_moment_μB": 0.51, "highest_filled_level": {"over_the_film's_valence_edge_eV": 2.2, "share_on_the_guest": 0.51}, "lowest_empty_level": {"over_the_film's_valence_edge_eV": 3.78, "share_on_the_guest": 0.46}, "atoms_within_3.6_Å_of_the_guest_xyz": "O -0.43 1.23 1.46; O 0.50 -1.66 1.15; O -2.04 -1.34 1.38; O 2.16 1.94 0.30; Si -0.90 -2.49 1.38; Hf -2.55 -1.44 -0.97; O 3.28 -0.35 -0.53; Hf 1.04 2.69 1.70; O 1.95 0.11 -2.75; O -2.16 2.42 -0.91; O 0.13 2.82 -2.00; O -1.41 -1.81 -2.70; O -1.21 -3.35 0.07; O -3.28 1.01 1.04"}}}, "+2": {"mean_from_its_crystal_eV": {"r²SCAN": 0.63, "r²SCAN+rVV10": 0.43, "PBEsol": 0.43}, "mean_from_the_free_atom_eV": {"r²SCAN": -3.24, "r²SCAN+rVV10": -3.63, "PBEsol": -3.72, "HSE06": -3.48, "DD-PBE0": -3.7}, "r²SCAN_lowest_sites": {"cell 1": {"from_its_crystal_eV": 0.71, "charge_correction_in_that_eV": 0.76, "film's_bonds_changed": {"broken": {"Hf–O": 2}, "made": {"Hf–O": 2}}, "neighbours_Å": "O 1.94, O 2.02, O 2.27", "guest's_Bader_charge_e": 1.45, "cell's_moment_μB": 0, "atoms_within_3.6_Å_of_the_guest_xyz": "O 1.79 -0.51 -0.57; O 0.24 -1.68 1.10; O 0.38 1.26 1.85; O -0.17 0.18 -2.67; O -2.70 -0.58 0.07; Hf 2.35 -2.10 0.75; O -2.43 1.21 -1.87; O 1.13 2.94 -1.13; Si 1.66 0.79 2.81; Si 3.06 0.24 -1.38; O 2.59 -0.41 2.12; Si -0.87 -2.64 1.92; Si -0.64 2.61 2.10; Si -1.33 1.26 -3.04; O -2.17 2.36 1.63"}, "cell 2": {"from_its_crystal_eV": 0.54, "charge_correction_in_that_eV": 0.64, "film's_bonds_changed": {"broken": {"Hf–O": 1}}, "neighbours_Å": "O 1.96, O 2.00, O 2.10", "guest's_Bader_charge_e": 1.42, "cell's_moment_μB": 0, "highest_filled_level": {"over_the_film's_valence_edge_eV": -0.47, "share_on_the_guest": 0.4}, "atoms_within_3.6_Å_of_the_guest_xyz": "O -1.47 -0.92 -0.91; O -0.28 -1.48 1.32; O 1.08 -1.54 -0.94; O -1.93 1.72 -1.12; Hf -0.49 -2.82 -0.19; O -1.58 1.50 2.00; O 1.56 0.12 2.65; O 2.45 1.72 0.75; Si 1.02 -2.00 -2.49; O 1.00 3.15 -0.75; Hf -3.03 0.08 -1.55; Si 2.03 1.58 2.30; Hf 0.44 -1.42 3.24"}, "cell 3": {"from_its_crystal_eV": 0.65, "charge_correction_in_that_eV": 0.71, "film's_bonds_changed": "none", "neighbours_Å": "O 1.98, O 2.02, O 2.08", "guest's_Bader_charge_e": 1.4, "cell's_moment_μB": 0, "highest_filled_level": {"over_the_film's_valence_edge_eV": -0.02, "share_on_the_guest": 0.4}, "atoms_within_3.6_Å_of_the_guest_xyz": "O -0.32 1.26 -1.50; O 0.76 -1.20 -1.43; O -1.64 -1.21 -0.38; O 1.27 2.14 0.62; O 0.41 -2.14 2.10; O -2.86 0.77 0.87; Si -3.11 -0.61 0.08; Hf -0.76 -2.51 -1.79; Hf 0.30 0.34 -3.21; Hf 0.16 3.20 -0.61; O 2.24 0.64 -2.45; O 3.10 0.34 1.40; O 2.65 -2.18 0.77; Si 2.82 1.91 1.02"}}}, "+3": {"mean_from_its_crystal_eV": {"r²SCAN": 2.6, "r²SCAN+rVV10": 2.38, "PBEsol": 2.41}, "mean_from_the_free_atom_eV": {"r²SCAN": -1.27, "r²SCAN+rVV10": -1.67, "PBEsol": -1.74, "HSE06": -1.66, "DD-PBE0": -1.99}, "r²SCAN_lowest_sites": {"cell 1": {"from_its_crystal_eV": 1.97, "charge_correction_in_that_eV": 1.18, "film's_bonds_changed": {"broken": {"Hf–O": 3, "Si–O": 1}, "made": {"Hf–O": 4, "Si–O": 1}}, "neighbours_Å": "O 1.83, O 1.88, O 1.89, O 2.14", "guest's_Bader_charge_e": 1.85, "cell's_moment_μB": 1.0, "guest's_Hirshfeld_moment_μB": 0.44, "highest_filled_level": {"over_the_film's_valence_edge_eV": 0.72, "share_on_the_guest": 0.4}, "lowest_empty_level": {"over_the_film's_valence_edge_eV": 2.17, "share_on_the_guest": 0.4}, "atoms_within_3.6_Å_of_the_guest_xyz": "O 0.92 1.57 -0.14; O 0.53 -0.47 -1.74; O 1.49 -0.86 0.77; O -1.21 -1.14 1.34; O 0.71 0.90 2.57; Hf 1.73 1.12 -2.12; Si -1.29 -2.65 0.68; Si 1.70 -2.48 0.43; O 0.23 -3.15 0.43; Hf 1.54 2.48 1.69; Hf -1.01 0.02 3.29; O -2.09 -2.66 -0.73; O -3.34 0.49 -1.14"}, "cell 2": {"from_its_crystal_eV": 3.19, "charge_correction_in_that_eV": 1.49, "film's_bonds_changed": {"broken": {"Hf–O": 1}, "made": {"Hf–O": 1}}, "neighbours_Å": "O 1.81, O 1.84, O 1.92", "guest's_Bader_charge_e": 1.88, "cell's_moment_μB": 1.0, "guest's_Hirshfeld_moment_μB": 0.52, "lowest_empty_level": {"over_the_film's_valence_edge_eV": -0.01, "share_on_the_guest": 0.49}, "atoms_within_3.6_Å_of_the_guest_xyz": "O -1.42 -0.70 -0.88; O -0.19 -1.31 1.28; O 1.10 -1.24 -0.97; Hf -0.46 -2.74 -0.21; O -1.77 1.87 -1.19; O -1.48 1.64 1.90; O 2.41 1.79 0.67; O 1.60 0.26 2.62; Si 1.06 -1.80 -2.51; Hf -3.01 0.30 -1.63; Si 2.08 1.71 2.25; O 1.07 3.27 -0.84; Hf 0.52 -1.27 3.29"}, "cell 3": {"from_its_crystal_eV": 2.66, "charge_correction_in_that_eV": 1.62, "film's_bonds_changed": "none", "neighbours_Å": "O 1.84, O 1.85, O 1.93, O 2.29", "guest's_Bader_charge_e": 1.88, "cell's_moment_μB": 1.0, "guest's_Hirshfeld_moment_μB": 0.48, "highest_filled_level": {"over_the_film's_valence_edge_eV": -0.44, "share_on_the_guest": 0.4}, "lowest_empty_level": {"over_the_film's_valence_edge_eV": 1.03, "share_on_the_guest": 0.45}, "atoms_within_3.6_Å_of_the_guest_xyz": "O -0.30 1.19 -1.37; O 0.83 -1.22 -1.11; O -1.54 -1.14 -0.20; O 1.20 1.81 0.74; O 0.48 -2.03 2.17; O -2.80 0.77 1.08; Si -3.05 -0.60 0.28; Hf -0.67 -2.57 -1.68; Hf 0.36 0.29 -3.12; Hf 0.19 3.17 -0.43; O 2.26 0.56 -2.32; Si 2.80 1.73 1.19; O -1.28 -0.98 -3.12; O 3.15 0.20 1.61"}}}, "+4": {"mean_from_its_crystal_eV": {"r²SCAN": 3.12, "r²SCAN+rVV10": 2.89, "PBEsol": 2.92}, "mean_from_the_free_atom_eV": {"r²SCAN": -0.76, "r²SCAN+rVV10": -1.16, "PBEsol": -1.23, "HSE06": -1.54, "DD-PBE0": -2.06}, "r²SCAN_lowest_sites": {"cell 1": {"from_its_crystal_eV": 2.2, "charge_correction_in_that_eV": 2.16, "film's_bonds_changed": {"broken": {"Hf–O": 4, "Si–O": 1}, "made": {"Hf–O": 5, "Si–O": 1}}, "neighbours_Å": "O 1.74, O 1.78, O 1.79, O 1.79", "guest's_Bader_charge_e": 2.47, "cell's_moment_μB": 0, "atoms_within_3.6_Å_of_the_guest_xyz": "O 0.44 1.67 -0.19; O 0.21 -0.35 -1.73; O -1.34 -0.80 0.88; O 1.43 -0.80 0.72; O 0.37 1.07 2.39; Si -1.47 -2.45 0.42; Hf 1.35 1.29 -2.25; Si 1.59 -2.43 0.27; O 0.05 -2.95 0.28; Hf 1.20 2.71 1.60; Hf 2.10 -0.26 2.76; Hf -1.36 0.27 3.23; O 2.06 -2.59 -1.24; O -2.33 -2.51 -0.93"}, "cell 2": {"from_its_crystal_eV": 2.65, "charge_correction_in_that_eV": 2.1, "film's_bonds_changed": {"broken": {"Hf–O": 6, "Si–O": 4}, "made": {"Hf–O": 8, "Si–O": 4}}, "neighbours_Å": "O 1.74, O 1.75, O 1.76, O 1.80", "guest's_Bader_charge_e": 2.56, "cell's_moment_μB": 0, "atoms_within_3.6_Å_of_the_guest_xyz": "O 1.53 0.33 0.75; O -0.01 -1.47 -0.94; O -0.50 1.36 -1.00; O -1.17 -0.11 1.37; Si -1.18 1.18 2.47; O -0.55 2.41 1.71; Si 0.94 -2.72 -1.32; O -2.33 -2.26 0.19; O 2.17 1.86 -1.68; Hf 3.19 1.22 -0.09; O -3.33 0.95 -0.02; Hf 0.45 2.24 -2.70; Hf -3.30 -0.76 1.06; Hf -2.39 2.53 -0.82"}, "cell 3": {"from_its_crystal_eV": 4.5, "charge_correction_in_that_eV": 3.0, "film's_bonds_changed": {"broken": {"Hf–O": 1}, "made": {"Hf–O": 2}}, "neighbours_Å": "O 1.79, O 1.84, O 1.86, O 1.90, O 2.08", "guest's_Bader_charge_e": 2.51, "cell's_moment_μB": 0, "lowest_empty_level": {"over_the_film's_valence_edge_eV": 2.17, "share_on_the_guest": 0.32}, "atoms_within_3.6_Å_of_the_guest_xyz": "O 0.75 -1.19 -1.10; O -1.61 -0.86 -0.24; O 0.78 1.47 0.83; O -0.38 1.25 -1.37; O 0.33 -1.32 1.56; Hf -0.88 -2.38 -1.87; Si 2.47 1.66 1.13; Si -3.16 -0.37 0.16; Hf 0.11 0.49 -3.24; Hf -0.04 3.26 -0.57; O 2.03 0.68 -2.52; O -3.03 1.01 0.98; O 3.00 0.19 1.52; Si 1.39 -2.63 1.70"}}}}, "run_times": ["the guest's starting places, by geometry alone, 3 runs: 5 to 7 s each on 4 vCPUs (AMD EPYC 9755).", "relaxations with a learned potential, and not DFT, 30 runs (109 atoms): 3 to 16 s each on one shared H100.", "relaxations at each charge, in r²SCAN at the searches' cutoff, in our DFT code, 3 runs (109 atoms): 135 to 151 s each on one H100.", "relaxations at each charge, in r²SCAN at the searches' cutoff, in our DFT code, 16 runs (109 atoms): 287 to 1,202 s each on 4 vCPUs (AMD EPYC 9755).", "relaxations of the film with the guest taken out, in r²SCAN at the searches' cutoff, in our DFT code, 6 runs (108 atoms): 292 to 891 s each on 4 vCPUs (AMD EPYC 9755).", "single points in r²SCAN, with the search for lower states, in our DFT code, 5 runs (108 atoms): 82 to 304 s each on 8 vCPUs (AMD EPYC 9755).", "single points in r²SCAN, then r²SCAN+rVV10, then PBEsol, with the search for lower states, in our DFT code, 18 runs (108 to 109 atoms): 161 to 472 s each on 8 vCPUs (AMD EPYC, AMD EPYC 9755).", "single points in HSE06, then DD-PBE0, with the search for lower states, in our DFT code, 3 runs (108 atoms): 18 to 23 s each on one H200.", "single points in HSE06, then DD-PBE0, with the search for lower states, in our DFT code, 15 runs (109 atoms): 17 to 44 s each on one H100.", "the free atom in r²SCAN, in our DFT code (1 atoms): 193 s on 8 vCPUs (AMD EPYC).", "the free atom in r²SCAN+rVV10, in our DFT code (1 atoms): 156 s on 8 vCPUs (AMD EPYC).", "the free atom in PBEsol, in our DFT code (1 atoms): 48 s on 8 vCPUs (AMD EPYC).", "the free atom in HSE06, in our DFT code (1 atoms): 116 s on 8 vCPUs (AMD EPYC).", "the free atom in DD-PBE0, in our DFT code (1 atoms): 75 s on 8 vCPUs (AMD EPYC 9755).", "the guest's own crystal, relaxed in r²SCAN, in our DFT code (2 atoms): 9 s on 8 vCPUs (AMD EPYC).", "the guest's own crystal, relaxed in r²SCAN+rVV10, in our DFT code (2 atoms): 16 s on 8 vCPUs (AMD EPYC).", "the guest's own crystal, relaxed in PBEsol, in our DFT code (2 atoms): 8 s on 8 vCPUs (AMD EPYC)."]}